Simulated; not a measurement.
{"formula": "Li2MgPaS4", "space_group": "I-4m2", "property": "electric field gradients and quadrupole couplings", "method": {"name": "r²SCAN", "program": "dft", "known_error": "In our tests on 74 crystals, none a known magnet or with a U, 83 quadrupole couplings lay typically 10% from the measured ones, but small ones can be far off, and in four salts with nearly degenerate d orbitals Fe's Mössbauer splittings were mostly 1.6 to 3 times too large."}, "notes": ["The gradients are for atoms at rest. Vzz is the tensor's principal value of largest size. A coupling is the size of eQVzz/h, for the isotope's tabulated quadrupole moment Q (Stone, IAEA, INDC(NDS)-0833, 2021). A site's number counts its element's sites in the structure's order.", "Spin–orbit coupling is left out, which can move the gradients at and beside Pa. In our tests it moved some heavy elements' by next to nothing, and Bi's in Bi₂Se₃ by over half.", "The gradients are those of the magnetic state, whose order, uneven filling of the orbitals or slight distortion can give a site a gradient or an asymmetry that the structure's symmetry forbids. Where it makes a site's atoms differ, the largest is given. An NQR line leaves out the hyperfine field of that order, which would split it.", "The remaining notes are on the crystal's structure and ground state.", "A partly filled 5f shell has several states in r²SCAN, and a calculation can end in one that is up to 0.1 eV per atom above the lowest, with another gap and another ranking of the magnetic orders.", "r²SCAN puts the filled 5f levels of protactinium too high and the empty ones too low, so the real gap may be much wider than r²SCAN's.", "r²SCAN can choose the wrong magnetic order, or give one to a crystal that really has none."], "caution": "Some of these results are doubtful; see the notes after them.", "values": {"sites": {"Li1": {"Vzz_1e21_V_per_m2": 0.076, "asymmetry": 0.0, "isotope": "7Li", "quadrupole_coupling_size_MHz": 0.074, "highest_NQR_line_MHz": 0.037}, "Li2": {"Vzz_1e21_V_per_m2": -0.045, "asymmetry": 0.0, "isotope": "7Li", "quadrupole_coupling_size_MHz": 0.044, "highest_NQR_line_MHz": 0.022}, "Mg": {"Vzz_1e21_V_per_m2": -0.8, "asymmetry": 0.0, "Vzz_axis": "along c (towards a neighbouring S)", "isotope": "25Mg", "quadrupole_coupling_size_MHz": 3.84, "highest_NQR_line_MHz": 1.15}, "Pa": {"Vzz_1e21_V_per_m2": null}, "S1": {"Vzz_1e21_V_per_m2": -1.59, "asymmetry": 0.67, "isotope": "33S", "quadrupole_coupling_size_MHz": 2.66, "highest_NQR_line_MHz": 1.43}, "S2": {"Vzz_1e21_V_per_m2": 3.6, "asymmetry": 0.89, "isotope": "33S", "quadrupole_coupling_size_MHz": 6.05, "highest_NQR_line_MHz": 3.4}}}, "structure": {"cell": {"a": 5.44, "c": 10.725}, "sites": [["Li", "2a", 0, 0, 0], ["Li", "2c", 0, 0.5, 0.25], ["Mg", "2b", 0, 0, 0.5], ["Pa", "2d", 0, 0.5, 0.75], ["S", "4e", 0, 0, 0.2591], ["S", "4f", 0, 0.5, 0.5003]], "relaxed_in": "r²SCAN", "starting_structure": "a calculated one, made by putting other elements into a structure from the Materials Project or the Crystallography Open Database and relaxing it with the learned potential PET-OMat"}, "ground_state": {"method": "r²SCAN", "program": "dft", "energy_above_hull_meV_per_atom": null, "magnetic_order": "antiferromagnetic"}, "notes_on_the_results": {"notes": ["In 10²¹ V/m², Vzz comes out as −17.1 (asymmetry 0.00) at Pa. That isn't given as a value, since the f shell may be partly filled, and this calculation can't be relied on for which of its orbitals are filled.", "Where the asymmetry is near 1, Vzz's sign and axis say little.", "The remaining notes are on the crystal's structure and ground state.", "The ground state's moments on protactinium are the spins alone, without the orbital moments that spin–orbit coupling brings. The real moments on protactinium, and their order, may be quite different, or they may vanish.", "The f electrons can settle in several states here, and a plain start needn't reach the lowest. So after a first relaxation and search of the magnetic orders, the DFT code searched for it, on coarse settings and with no symmetry imposed. The r²SCAN structure and order were then found again, starting from that search's orbitals. A lower state may still exist, as in a larger cell. The crystal isn't compared with competing phases, since their orbitals weren't searched in that way. The ground state wasn't run with spin–orbit coupling, since such a run can't be started from chosen orbitals here."]}, "run_times": {"this_property": ["r²SCAN single point with electric field gradients (16 atoms, 128 k-points, spin-polarised): 4.2 min on 4 vCPUs (Intel Xeon)."]}}